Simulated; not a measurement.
{"formula": "Li2Mg2US6", "space_group": "C2/m", "property": "electric field gradients and quadrupole couplings", "method": {"name": "r²SCAN", "program": "dft", "known_error": "In our tests on 74 crystals, 83 quadrupole couplings of various elements lay typically 10% from the measured ones, and within 25% four times in five, though small ones can be far off."}, "notes": ["The gradients are for atoms at rest. Vzz is the tensor's principal value of largest size. A coupling is the size of eQVzz/h, for the isotope's tabulated quadrupole moment Q (Stone, IAEA, INDC(NDS)-0833, 2021). A site's number counts its element's sites in the structure's order. The gradients are calculated with harder PAW data than usual, which can change the gradients at elements other than U by about a tenth.", "Spin–orbit coupling is left out, which can move the gradients at and beside U. In our tests it moved some heavy elements' by next to nothing, and Bi's in Bi₂Se₃ by over half.", "The remaining notes are on the crystal's structure and ground state.", "With spin–orbit coupling a gap in r²SCAN is usually too narrow, so it needn't be nearer the real one than the gap without."], "caution": "Some of these results are doubtful; see the notes after them.", "structure": {"cell": {"a": 6.445, "b": 11.056, "c": 6.483, "beta": 108.96}, "sites": [["Li", "4g", 0, 0.1656, 0], ["Mg", "4h", 0, 0.3323, 0.5], ["U", "2c", 0, 0, 0.5], ["S", "4i", 0.2477, 0, 0.2646], ["S", "8j", 0.239, 0.1653, 0.7395]], "relaxed_in": "r²SCAN", "starting_structure": "a calculated one from the Alexandria database"}, "values": {"sites": {"Li": {"Vzz_1e21_V_per_m2": -0.029, "asymmetry": 0.01, "isotope": "7Li", "quadrupole_coupling_size_MHz": 0.028, "highest_NQR_line_MHz": 0.014}, "Mg": {"Vzz_1e21_V_per_m2": 0.42, "asymmetry": 0.08, "isotope": "25Mg", "quadrupole_coupling_size_MHz": 2.03, "highest_NQR_line_MHz": 0.607}, "U": {"Vzz_1e21_V_per_m2": 1.7, "asymmetry": 0.73, "Vzz_axis": "at 63° to its shortest bond (to S)"}, "S1": {"Vzz_1e21_V_per_m2": -0.72, "asymmetry": 0.36, "isotope": "33S", "quadrupole_coupling_size_MHz": 1.21, "highest_NQR_line_MHz": 0.618}, "S2": {"Vzz_1e21_V_per_m2": 0.83, "asymmetry": 0.98, "isotope": "33S", "quadrupole_coupling_size_MHz": 1.4, "highest_NQR_line_MHz": 0.804}}}, "ground_state": {"method": "r²SCAN", "program": "dft", "energy_above_hull_meV_per_atom": 62, "magnetic_order": "none"}, "notes_on_the_results": {"notes": ["Where the asymmetry is near 1, Vzz's sign and axis say little.", "The remaining notes are on the crystal's structure and ground state.", "At its size, the gap in r²SCAN is typically 20 to 40% too narrow, by our tests, and can be under half the real one."]}, "run_times": {"this_property": ["r²SCAN single point with electric field gradients (11 atoms, 192 k-points, 800 eV cutoff): 74 s on 4 vCPUs (Intel Xeon)."]}}